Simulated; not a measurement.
{"formula": "La2Pd4Zn3Sn", "space_group": "P-4m2", "property": "orbital make-up of the electronic states", "method": {"name": "r²SCAN, with Löwdin's projections of the states", "program": "our DFT code", "known_error": "In our tests on 61 crystals, our DFT code and VASP agreed within 0.05 eV on a centre and 1 point on a share nine times in ten, but another choice of orbitals often changes a share by 10 to 60% of itself, and typically moves a centre by 0.1 eV, or by 0.3 for an early metal's d and 0.7 for a metal's p."}, "notes": ["Our DFT code projects the states on free atoms' orbitals, made orthogonal by Löwdin's method, and our own script averages over energy, so counts and shares are approximate.", "A shell's centre is the mean energy of the middle 80% of its filled states, over all its element's atoms, and its marks are the means around their 10% and 90% points. Its count includes its share of the bonds, so a formally empty shell has one too.", "In our tests against measurement (in arXiv:1505.05245 and arXiv:2007.11150), r²SCAN put the d states of Zn and Cd 1.6 to 3.2 eV too high.", "Energies are from the Fermi level, and states are counted down to −12 eV, or −17 for La 5d, Zn 3d, Sn 5s and Sn 5p. A shell may have gaps between its marks, so its centre is a mean and needn't be a level. Weight in a distant band can pull a mark far out, and the centre too.", "Densities of states are of both spins, and are converged to about 5%, except beside narrow peaks and in dips. Those at the Fermi level are averaged over about 0.1 eV, so beside a steep edge they take in its tail.", "The rest of the states lies in shells that aren't named, such as most elements' outer s, or in no orbital, as between the atoms. Most metals' empty p shells aren't projected on, so their neighbours' counts and shares take in part of that weight.", "The d shell of La is wide enough to take in part of the neighbours' states, so its weight in the filled states and at the Fermi level can be too high.", "The f shell of La is empty in the free atom, so its count is mixed in from other states, and its weight in the filled states and at the Fermi level depends much on the projection.", "These states are calculated without spin–orbit coupling, which would split Sn 5p."], "values": {"filled_shells": {"La 5d": {"electrons_per_atom": 2.1, "centre_eV": -2.39, "lower_mark_eV": -5.8, "upper_mark_eV": -0.2}, "La 4f": {"electrons_per_atom": 0.2, "centre_eV": -1.83, "lower_mark_eV": -4.6, "upper_mark_eV": -0.2}, "Pd 4d": {"electrons_per_atom": 9.4, "centre_eV": -3.21, "lower_mark_eV": -4.7, "upper_mark_eV": -2.2}, "Zn 3d": {"electrons_per_atom": 10.0, "centre_eV": -7.26, "lower_mark_eV": -7.4, "upper_mark_eV": -6.9}, "Sn 5s": {"electrons_per_atom": 1.4, "centre_eV": -7.68, "lower_mark_eV": -9.1, "upper_mark_eV": -2.1}, "Sn 5p": {"electrons_per_atom": 3.0, "centre_eV": -2.85, "lower_mark_eV": -5.7, "upper_mark_eV": -0.4}}, "states_at_the_fermi_level_per_eV_per_atom": 0.57, "mean_states_per_eV_per_atom_in_ranges_from_the_fermi_level": {"−1.5 to 0 eV": 0.43, "−0.3 to 0 eV": 0.53, "0 to 0.3 eV": 0.53, "0 to 1.5 eV": 0.59}, "shares_at_the_fermi_level_percent": {"La 5d": 37, "Pd 4d": 15, "Sn 5p": 12, "La 4f": 4, "Zn 3d": 1, "the rest": 32}, "states_at_the_fermi_level_per_eV_per_atom_of_its_element": {"La 5d": 1.04, "La 4f": 0.1, "Pd 4d": 0.21, "Zn 3d": 0.01, "Sn 5s": 0.019, "Sn 5p": 0.7}}, "structure": {"cell": {"a": 4.469, "c": 10.135}, "sites": [["La", "2g", 0, 0.5, 0.2365], ["Pd", "1a", 0, 0, 0], ["Pd", "1b", 0.5, 0.5, 0], ["Pd", "2g", 0, 0.5, 0.6371], ["Zn", "1c", 0.5, 0.5, 0.5], ["Zn", "2g", 0, 0.5, 0.8819], ["Sn", "1d", 0, 0, 0.5]], "relaxed_in": "r²SCAN", "starting_structure": "a calculated one from the Alexandria database"}, "ground_state": {"method": "r²SCAN", "program": "our DFT code", "energy_above_hull_meV_per_atom": 55, "magnetic_order": "none"}, "notes_on_the_results": {"notes": ["Within 1.5 eV of the Fermi level the density of states, per eV and atom and averaged over about 0.1 eV, is highest (0.77) at +0.75 eV. Within 1.5 eV of the Fermi level it is lowest (0.30) at −0.80 eV."]}, "run_times": {"this_property": ["Our DFT code, r²SCAN single point with density of states (10 atoms, 256 k-points, 1,575-point k-mesh for the density of states): 32 s on 16 vCPUs (AMD EPYC)."]}}